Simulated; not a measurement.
{"formula": "Sr2RuRhGe2", "space_group": "P-4m2", "property": "optical response and colour of a metal", "method": {"name": "r²SCAN", "program": "dft", "known_error": "In our tests on 21 metals, its reflectance near 633 nm missed the measured one by 4 percentage points in the median, but by 19 to 28 in copper, TiN and AuAl₂, and in an earlier test by 38 in VN."}, "notes": ["The spectrum is that of independent particles, without local fields or spin–orbit coupling. The free electrons' damping isn't calculated, but taken as 0.1 eV. The transitions between bands are smeared by 0.1 eV, and their lifetimes, which would smooth peaks and dips, are left out.", "A reflectance is a flat surface's at normal incidence, and the colour is that of its mirror reflection in daylight. They and ε are means over polarisations. The film is free-standing and has that mean ε, and the sunlight is AM1.5G. The sphere is far smaller than the wavelength, and a value for a range is a mean over photon energy. The dip is the lowest clear local minimum from 390 to 750 nm, and its place is only rough.", "The lowest plasmon is taken as the first energy at which ε₁ rises through zero with an ε₂ under 2, or under 5 if that zero is sharp. The strongest peak of energy loss can lie far higher. Over 8 eV ε₁ often grazes zero, so the plasmon can be many eV wide, and another zero could have counted. Its energy hasn't been tested against measurement."], "values": {"unscreened_plasma_energy_of_free_electrons_eV": 2.86, "least_unscreened_plasma_energy_over_polarisations_eV": 2.81, "polarisation_of_plasmon_and_onset": "none, as they are those of the mean ε", "lowest_plasmon_eV": 13.62, "interband_onset_eV": null, "reflectance_percent": {"450 nm": 37, "550 nm": 40, "633 nm": 46, "650 nm": 46}, "permittivity_at_633_nm": {"ε1": 0.43, "ε2": 14}, "dip_in_reflectance": {"wavelength_nm": 470, "reflectance_percent": 36}, "interband_ε2": {"0.5 eV": 1.3, "0.75 eV": 6.8, "1 eV": 27, "1.25 eV": 24, "1.5 eV": 19, "2 eV": 13, "3 eV": 9.5, "5 eV": 5.8}, "colour_CIELAB": {"L*": 70, "a*": 3, "b*": 5, "C*": 6}, "sunlight_absorbed_by_an_opaque_piece_percent": 53, "daylight_through_a_10_nm_film_percent": 38, "width_of_hyperbolic_range_eV": 0.0, "absorption_of_a_small_sphere_in_water_um2_per_um3": {"400 to 700 nm": 19, "700 to 1350 nm": 6.3}, "mean_interband_ε2_from_800_to_2500_nm": 17}, "structure": {"cell": {"a": 4.307, "c": 7.479}, "sites": [["Sr", "2g", 0, 0.5, 0.3146], ["Ru", "1a", 0, 0, 0], ["Rh", "1b", 0.5, 0.5, 0], ["Ge", "2g", 0, 0.5, 0.8327]], "relaxed_in": "r²SCAN", "starting_structure": "a calculated one from the Open Quantum Materials Database"}, "ground_state": {"method": "r²SCAN", "program": "dft", "energy_above_hull_meV_per_atom": 3, "magnetic_order": "none"}, "notes_on_the_results": {"notes": ["The free electrons' plasma energy is 2.86 eV (2.8 across c and 3.0 along c). The mean ε₁ first rises through zero at 0.58 eV, but with an ε₂ of 5.6 that is too damped to count as a plasmon. The lowest zero that is sharp, or has little loss, is the plasmon at 13.62 eV.", "Up to 8 eV, the mean ε₂ of the transitions between bands has a local peak of 28 at 1.1 eV. It is already over 1 at 0.3 eV, the lowest energy that is looked at, so no onset is given. A clear window, in which it stays under 1 just above the plasmon, is looked for only where the plasmon lies under 5 eV.", "At 633 nm, by axis, ε is 0.69 + 17i across c and −0.10 + 6.7i along c. Depending on the polarisation, it reflects 50% across c and 36% along c, a contrast of 14 points.", "Between 0.5 and 5 eV, a small sphere of it in water absorbs with its most prominent peak at 4.56 eV, where its cross-section for each volume is 70 μm² per μm³ and ε is −1.1 + 4.1i for the polarisation that absorbs most. The sphere's plasmon needs ε₁ near −3.5 and a small ε₂.", "From 5.15 eV to 7.67 eV, ε₁ is negative for one polarisation and positive for another, and that is the widest of several such stretches. But to count as hyperbolic it has to be larger in size than ε₂ in both, and no such range is 0.05 eV wide. Within that stretch it comes nearest at 6.36 eV, where ε is 1.2 + 4.2i across c and −1.2 + 4.5i along c."]}, "run_times": {"this_property": ["r²SCAN single point with independent-particle optics (6 atoms, 392 k-points, 196-point k-mesh for the optics, 102 bands, k·p interpolation between the k-points): 58 s on 4 vCPUs (AMD EPYC)."]}}